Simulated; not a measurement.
{"formula": "LiInTe2", "space_group": "I-42d", "property": "relaxed structure and ground state", "method": {"name": "r²SCAN+D3", "program": "dft", "in_general": "The crystal is relaxed with density functional theory in a plane-wave PAW code, using r²SCAN+D3, with spin. That is r²SCAN, a meta-GGA functional, with the D3(BJ) correction for dispersion forces. DFT starts from a learned potential's guess (PET-MAD or PET-OMat) where that lies near the starting structure, and from the starting structure too where the guess goes far. A few collinear magnetic orders are tried wherever a moment survives, and the relaxation keeps the starting symmetry unless such an order lowers it. All this is at 0 K, for perfectly ordered crystals, without zero-point energy, spin–orbit coupling or a Hubbard U. D3 adds an attraction between pairs of atoms, whose strength goes by their elements and their numbers of neighbours. It is used with Becke–Johnson damping and without its three-body term. D4 has one, but its pair terms differ too, since they depend on charges and have other fitted numbers. In the binding between layers, chains or molecules, that difference outweighed the triples in about half of 38 crystals that we compared. For some elements the pairs' strength can change abruptly with the number of neighbours, which put steps of up to 75 meV per atom in the energies of their measured crystals as we scaled the cells. Such steps turned up with Cr, Mn, Fe, Co, Ni, Ge, Mo, Tc, Ru, Pd, In, Sn, W, Re, Tl and Pb, though seldom with some of them.", "caveats": ["Spin–orbit coupling, which is left out, may narrow this gap. In our tests on 257 tellurides, pooled over methods from PBE and r²SCAN to hybrids and G₀W₀, it took 0.2 eV off the gap in the median, and up to 0.6."]}, "notes": ["The dispersion term of r²SCAN+D3 can change abruptly with an atom's number of neighbours. As we scaled measured crystals' cells, this put steps of up to 5 meV per atom in the energies of some with In. We didn't check this crystal or its elements' references for such a step. One could make its cell and energy wrong."], "values": {"volume_Å3_per_atom": 32.56, "density_g_per_cm3": 4.81, "formation_energy_eV_per_atom": -0.764, "band_gap_eV": 1.97, "least_direct_gap_eV": 1.97, "magnetic_order": "none"}, "structure": {"cell": {"a": 6.431, "c": 12.597}, "sites": [["Li", "4a", 0, 0, 0], ["In", "4b", 0, 0, 0.5], ["Te", "8d", 0.2418, 0.25, 0.125]], "relaxed_in": "r²SCAN+D3", "starting_structure": "a calculated one from the Materials Project", "before_relaxation": {"space_group": "I-42d", "cell": {"a": 6.487, "c": 12.648}, "sites": [["Li", "4a", 0, 0, 0], ["In", "4b", 0, 0, 0.5], ["Te", "8d", 0.2435, 0.25, 0.125]]}}, "notes_on_the_results": {"notes": ["Relaxed LiInTe₂: space group I-42d, 8 atoms in the primitive cell, 32.56 Å³ per atom, 4.81 g/cm³", "Neighbours: Li has 4 Te at 2.74 Å [LiTe₄ tetrahedron]. In has 4 Te at 2.80 Å [InTe₄ tetrahedron]. Te has 2 Li at 2.74 Å and 2 In at 2.80 Å.", "Formation energy: −0.764 eV per atom, from bcc Li (space group Im-3m), fcc In (space group Fm-3m, not its usual form) and trigonal Te (space group P3_121).", "Magnetism: no moments survive from a start with parallel spins.", "Band gap (r²SCAN+D3): 1.97 eV, direct, at Γ. Spin–orbit coupling, which is left out, may narrow this gap. In our tests on 257 tellurides, pooled over methods from PBE and r²SCAN to hybrids and G₀W₀, it took 0.2 eV off the gap in the median, and up to 0.6."]}, "run_times": {"this_calculation": ["r²SCAN+D3 single point, 2 runs (8 atoms): 8 s (32 k-points, spin-polarised) and 10 s (147 k-points) on 4 vCPUs (AMD EPYC).", "r²SCAN+D3 relaxation (8 atoms, 32 k-points, 6 steps): 9 s on 4 vCPUs (AMD EPYC).", "r²SCAN+D3 single point with band energies, 2 runs (8 atoms, 32 k-points): 6 s (bands at 3 k-points) and 16 s (bands at 39 k-points) on 4 vCPUs (AMD EPYC).", "s-dftd3, D3 dispersion energies at several volumes (8 atoms): 1 s on 4 vCPUs (Intel Xeon).", "Together these used 3.3 vCPU-minutes."]}}